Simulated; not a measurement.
{"material": "rutile TiO₂ with 1 Ga for Ti and 1 P for Ti in 8 formula units, in the lowest arrangement found, stress-free", "wanted": "its energy against competing phases", "series": ["rutile TiO₂ with 1 M for Ti and 1 P for Ti in 8 formula units, in the lowest arrangement found, stress-free: M changes", "rutile TiO₂ with 1 Ga for Ti in 8 formula units, made neutral, in the lowest arrangement found, stress-free: what makes it neutral changes", "rutile TiO₂ with 1 Ga for Ti and 1 M for Ti in 8 formula units, in the lowest arrangement found, stress-free: M changes", "rutile TiO₂ with n times 1 Ga for Ti and 1 P for Ti, in the lowest arrangement found, stress-free: the share changes"], "method": "Plane-wave PAW DFT in VASP 6.6.1 (a patched build, r10 and r13), at 0 K and without spin, in a neutral periodic cell, Ti₆GaPO₁₆. It has a cutoff of 600 eV, mostly the GW potentials, a correction for Pulay stress, and 16 k-points, moved a quarter of a step off Γ. The learned potential PET-MAD relaxed all 4 distinct arrangements of the added and missing atoms. It then searched for distortions from 37 shaken starts, and PBEsol relaxed its lowest 3 minima and went on from the lowest. Each functional relaxed the atoms and the lattice itself, and went on downhill wherever a vibration at Γ was unstable, alone or with a strain, whose stiffness was taken from the learned potential. So only distortions with this cell's period were tried. Each other phase has its own search and relaxations, in a cell and on a k-mesh of its own. The α-PbO₂-type cell had no test of its vibrations in DFT. For the α-PbO₂-type cell, each functional relaxed PBEsol's lowest form and at least one other, which PBEsol put within 20 meV per formula unit of its lowest, or within 5 meV for each 1% less volume, and which was over 2% denser or the first search's lowest. Each kept its own lowest that was still that phase. In r²SCAN+rVV10 the kept form came from a start that PBEsol had put higher. The other functionals then relaxed each such form too, and took it if it was lower and still that phase. Since the functionals then had different forms of the α-PbO₂-type cell, r²SCAN+rVV10 relaxed another functional's form too. That gave no minimum of this phase over 0.5 meV per formula unit below the one that each functional already had, which may be such a form itself. HSE06's energies are for the r²SCAN+rVV10 structures, as PBEsol's on a fine k-mesh plus the hybrid's change from it on a coarse one. For the α-PbO₂-type cell it has the lower of two: on the form that r²SCAN+rVV10 kept, and on that functional's relaxation of the one that PBEsol had chosen.", "definitions": "A formula unit is that of the undoped host, TiO₂, with its share of any added or missing atoms. Energies have no zero-point or thermal part, and no surfaces. A cell's framework is the bonds of the cations on Ti's sites, up to 1.3 times each one's mean length. The cell counts as its phase while it keeps most of the ideal framework's bonds, gains few others, and keeps roughly its shape, so it may be tilted, distorted, or rebuilt around a dopant. Coordinations are Hoppe's effective ones.", "known_errors": ["Against measurements, where the first method is judged by marks that were set beforehand.", "The enthalpy from undoped rutile to anatase, brookite and α-PbO₂-type TiO₂, in r²SCAN+rVV10, PBEsol, the LDA and HSE06: 3 changes are off by 169%, 287%, 240% and 305% of their mean size (mark 50%); the sign is right in 0, 0, 0 and 0 of 3 (mark 100%). That misses.", "Every method here puts undoped anatase, brookite and α-PbO₂-type TiO₂ below rutile, though all three are measured to lie above it.", "In four cases, finer k-meshes moved these energies by up to 1.5 meV per formula unit (6% of that difference), and HSE06's by up to 4 meV (1% of that one).", "A doped cell is one arrangement, and not an average over them. So the arrangement, and the cell's shape, can decide the sign of a change, and of a trend with the share.", "The learned potential slightly favours polar forms. Of the first 135 cells that were searched again from another seed, two ended lower, by 1 and 4 meV per formula unit. "], "doubts": ["Some of these results are doubtful; see the notes after them."], "the anatase phase's energy over the rutile one's, in meV per formula unit": {"r²SCAN+rVV10": -5.4, "PBEsol": -40.8, "LDA": 22.0, "HSE06": -111.8, "methods_agree_on_the_sign": "no"}, "the α-PbO₂-type phase's energy over the rutile one's, in meV per formula unit": {"r²SCAN+rVV10": -24.0, "PBEsol": -2.5, "LDA": -22.7, "HSE06": -25.0, "methods_agree_on_the_sign": "yes"}, "changes": {"from": "rutile TiO₂, stress-free", "the anatase phase's energy over the rutile one's, in meV per formula unit": {"r²SCAN+rVV10": -1.1, "PBEsol": 22.0, "LDA": 56.6, "HSE06": -20.5, "methods_agree_on_the_sign": "no"}, "the α-PbO₂-type phase's energy over the rutile one's, in meV per formula unit": {"r²SCAN+rVV10": 2.6, "PBEsol": 19.9, "LDA": 5.8, "HSE06": -18.8, "methods_agree_on_the_sign": "no"}}, "each_phase_in_r²SCAN+rVV10": {"rutile": {"space_group": "Cm", "a_b_c_A": [4.569, 4.569, 2.902], "volume_per_formula_unit_A3": 30.27, "mean_bond_A_and_coordination": {"Ti": [1.939, 5.7], "P": [1.663, 4.9], "Ga": [1.981, 6.0]}, "framework's_bonds": {"ideal": 48, "lost": 1, "new": 0}, "largest_shift_from_an_ideal_site_A": 0.33, "HSE06_gap_eV": 3.65}, "anatase": {"space_group": "P1", "a_b_c_A": [3.793, 3.661, 9.992], "volume_per_formula_unit_A3": 34.68, "mean_bond_A_and_coordination": {"Ti": [1.917, 5.3], "Ga": [1.844, 3.8], "P": [1.551, 4.0]}, "framework's_bonds": {"ideal": 48, "lost": 4, "new": 0}, "largest_shift_from_an_ideal_site_A": 0.69, "HSE06_gap_eV": 3.61}, "α-PbO₂-type": {"space_group": "P1", "a_b_c_A": [4.567, 5.558, 4.9], "volume_per_formula_unit_A3": 31.09, "mean_bond_A_and_coordination": {"Ti": [1.903, 4.8], "P": [1.544, 3.9], "Ga": [1.98, 5.8]}, "framework's_bonds": {"ideal": 48, "lost": 3, "new": 1}, "largest_shift_from_an_ideal_site_A": 1.38, "HSE06_gap_eV": 4.15}}, "notes_on_the_results": {"doubts": ["The α-PbO₂-type cell ends in another form in r²SCAN+rVV10 than in PBEsol and the LDA, so their values are for different structures, in which some distances differ by about 1.3 Å or more, even at one volume.", "The α-PbO₂-type cell is partly rebuilt, since in r²SCAN+rVV10 its framework has 1 bond that the ideal phase lacks."]}, "run_times": ["a search with the learned potential PET-MAD, 3 runs (24 atoms): 73 to 140 s each on 16 vCPUs (AMD EPYC, Intel Xeon).", "PBEsol relaxation in VASP, 17 runs (24 atoms): 68 to 357 s each on 16 vCPUs (AMD EPYC, Intel Xeon).", "PBEsol forces on displaced atoms in VASP, 26 runs (24 atoms): 515 to 1,406 s each on 16 vCPUs (AMD EPYC, Intel Xeon).", "r²SCAN+rVV10 relaxation in VASP, 7 runs (24 atoms): 438 to 1,696 s each on 16 vCPUs (AMD EPYC, Intel Xeon).", "PBEsol permittivity and Born charges by perturbation theory in VASP, 3 runs (24 atoms): 563 to 1,046 s each on 16 vCPUs (AMD EPYC).", "r²SCAN+rVV10 forces on displaced atoms in VASP, 10 runs (24 atoms): 620 to 1,486 s each on 16 vCPUs (AMD EPYC, Intel Xeon).", "r²SCAN+rVV10 forces on a crystal that slides across the grid in VASP, 3 runs (24 atoms): 296 to 948 s each on 16 vCPUs (AMD EPYC).", "LDA relaxation in VASP, 5 runs (24 atoms): 62 to 356 s each on 16 vCPUs (AMD EPYC).", "LDA forces on displaced atoms in VASP, 7 runs (24 atoms): 63 to 632 s each on 16 vCPUs (AMD EPYC, Intel Xeon).", "r²SCAN+rVV10 relaxation under constant forces in VASP, 4 runs (24 atoms): 1,296 to 1,829 s each on 16 vCPUs (AMD EPYC).", "r²SCAN+rVV10 levels on a fine mesh in VASP (24 atoms): 543 s on 16 vCPUs (AMD EPYC).", "PBEsol relaxation under constant forces in VASP, 2 runs (24 atoms): 245 to 1,051 s each on 16 vCPUs (AMD EPYC).", "PBEsol levels on a fine mesh in VASP, 5 runs (24 atoms): 175 to 395 s each on 16 vCPUs (AMD EPYC, Intel Xeon).", "LDA permittivity and Born charges by perturbation theory in VASP (24 atoms): 748 s on 16 vCPUs (Intel Xeon).", "LDA relaxation under constant forces in VASP, 2 runs (24 atoms): 251 to 417 s each on 16 vCPUs (AMD EPYC).", "LDA levels on a fine mesh in VASP (24 atoms): 254 s on 16 vCPUs (AMD EPYC).", "HSE06 single point in VASP, 4 runs (24 atoms): 567 to 652 s each on 32 vCPUs (AMD EPYC, Intel Xeon).", "dielectric-dependent hybrid single point in VASP (24 atoms): 564 s on 32 vCPUs (AMD EPYC).", "a search with the learned potential PET-MAD (24 atoms): 151 s on 32 vCPUs (AMD EPYC)."]}